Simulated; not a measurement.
{"formula": "CaAg(SeO4)2", "space_group": "C2/m", "property": "magnetic ground state among collinear orders", "method": {"name": "r²SCAN", "program": "dft", "known_error": "On insulators without a U in our tests, it told rightly whether a magnet has a net moment or is an antiferromagnet in 124 of 135, missed measured ordered moments by 0.4 μB on average, and gave an order to 9 of 22 that really have none. Its competing phases and elements may have used one too. Put on one zero, their energies agreed within 0.13 meV per atom in nine of ten, but about one magnetic run in fifty ended in another state."}, "notes": ["The moments are spins alone, and a site's is that within a sphere whose radius is about 0.4 of its atom's shortest bond.", "A label such as O1 counts that element's sites, in the structure's order."], "caution": "Some of these results are doubtful; see the notes after them.", "structure": {"cell": {"a": 8.411, "b": 5.752, "c": 7.362, "beta": 94.75}, "sites": [["Ag", "2a", 0, 0, 0], ["Ca", "2c", 0, 0, 0.5], ["Se", "4i", 0.3591, 0, 0.2421], ["O", "4i", 0.25, 0, 0.0441], ["O", "4i", 0.2587, 0, 0.4216], ["O", "8j", 0.0273, 0.2648, 0.7505]], "relaxed_in": "r²SCAN", "starting_structure": "a calculated one, made by putting other elements into a structure from the Materials Project or the Crystallography Open Database and relaxing it with the learned potential PET-OMat"}, "values": {"magnetic_order": "antiferromagnetic", "kind_of_order_is_decided_in_this_method": true, "net_moment_μB_per_formula_unit": 0.0, "site_moments_μB": {"Ag": [0.48, -0.48], "O1": [0.11, -0.11], "O3": [0.03, -0.03]}, "list_of_orders": [{"order": "the ground state's order (spins opposed in half of the Ag–Ag pairs at 5.09 Å and all at 7.36 Å)", "energy_meV_per_magnetic_atom": -5.1}, {"order": "spins opposed in half of the Ag–Ag pairs at 5.09 Å and none at 7.36 Å", "energy_meV_per_magnetic_atom": -5.0}, {"order": "spins opposed in none of the Ag–Ag pairs at 5.09 Å and all at 7.36 Å", "energy_meV_per_magnetic_atom": -0.1}, {"order": "parallel spins", "energy_meV_per_magnetic_atom": 0}, {"order": "spins opposed in all of the Ag–Ag pairs at 5.09 Å and all at 7.36 Å", "energy_meV_per_magnetic_atom": 0.5}]}, "ground_state": {"method": "r²SCAN", "program": "dft", "energy_above_hull_meV_per_atom": 34}, "notes_on_the_results": {"notes": ["By their coarse meshes of k-points, the list's energies can be several meV off.", "Spins are opposed in half of the Ag–Ag pairs at 5.09 Å and in all at 5.75 Å. The spins form alternating (1 1 −1) layers, 4.1 Å apart.", "This is the lowest state found from seven collinear starts. The list's distances and energies, per Ag, are from rougher runs with fewer k-points, on the structure relaxed from parallel spins. With the full k-points, and relaxed only where that promised a gain, this state lies 5.0 meV per Ag below parallel spins. Relaxing this order promised next to no gain, so its structure is the one to which the parallel start relaxed. The list leaves out further states, from +0.6 up.", "Without a U, the gap in r²SCAN of a compound with moments on an open d shell can be several times too narrow."]}}